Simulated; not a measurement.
{"formula": "Pt2AuZn5", "space_group": "I4/mmm", "property": "orbital make-up of the electronic states", "method": {"name": "r²SCAN, with Löwdin's projections of the states", "program": "our DFT code", "known_error": "In our tests on 61 crystals, our DFT code and VASP agreed within 0.05 eV on a centre and 1 point on a share nine times in ten, but another choice of orbitals often changes a share by 10 to 60% of itself, and typically moves a centre by 0.1 eV, or by 0.3 for an early metal's d and 0.7 for a metal's p."}, "notes": ["Our DFT code projects the states on free atoms' orbitals, made orthogonal by Löwdin's method, and our own script averages over energy, so counts and shares are approximate.", "A shell's centre is the mean energy of the middle 80% of its filled states, over all its element's atoms, and its marks are the means around their 10% and 90% points. Its count includes its share of the bonds, so a formally empty shell has one too.", "In our tests against measurement (in arXiv:1505.05245 and arXiv:2007.11150), r²SCAN put the d states of Zn and Cd 1.6 to 3.2 eV too high.", "Energies are from the Fermi level, and states are counted down to −12 eV, or −17 for Zn 3d. A shell may have gaps between its marks, so its centre is a mean and needn't be a level. Weight in a distant band can pull a mark far out, and the centre too.", "Densities of states are of both spins, and are converged to about 5%, except beside narrow peaks and in dips. Those at the Fermi level are averaged over about 0.1 eV, so beside a steep edge they take in its tail.", "These states are calculated without spin–orbit coupling, which would split Au 5d and Pt 5d."], "caution": "Some of these results are doubtful; see the notes after them.", "structure": {"cell": {"a": 4.557, "c": 11.268}, "sites": [["Pt", "4e", 0, 0, 0.2618], ["Au", "2a", 0, 0, 0], ["Zn", "2b", 0, 0, 0.5], ["Zn", "8g", 0, 0.5, 0.1287]], "relaxed_in": "r²SCAN", "starting_structure": "a calculated one from the Alexandria database"}, "values": {"filled_shells": {"Pt 5d": {"electrons_per_atom": 9.4, "centre_eV": -3.47, "lower_mark_eV": -6.2, "upper_mark_eV": -1.8}, "Au 5d": {"electrons_per_atom": 9.8, "centre_eV": -5.29, "lower_mark_eV": -7.3, "upper_mark_eV": -3.6}, "Zn 3d": {"electrons_per_atom": 10.0, "centre_eV": -7.75, "lower_mark_eV": -8.3, "upper_mark_eV": -6.9}}, "states_at_the_fermi_level_per_eV_per_atom": 0.29, "mean_states_per_eV_per_atom_in_ranges_from_the_fermi_level": {"−1.5 to 0 eV": 0.33, "−0.3 to 0 eV": 0.3, "0 to 0.3 eV": 0.28, "0 to 1.5 eV": 0.26}, "shares_at_the_fermi_level_percent": {"Pt 5d": 22, "Au 5d": 3, "Zn 3d": 2, "the rest": 74}, "states_at_the_fermi_level_per_eV_per_atom_of_its_element": {"Pt 5d": 0.25, "Au 5d": 0.071, "Zn 3d": 0.007}}, "ground_state": {"method": "r²SCAN", "program": "our DFT code", "energy_above_hull_meV_per_atom": 82, "magnetic_order": "none"}, "notes_on_the_results": {"notes": ["Within 1.5 eV of the Fermi level the density of states, per eV and atom and averaged over about 0.1 eV, is highest (0.39) at −1.15 eV. Within 1.5 eV of the Fermi level it is lowest (0.23) at the upper end of that range.", "The rest of the states lies in shells that aren't named, such as most elements' outer s, or in no orbital, as between the atoms. At the Fermi level it is so large that the named shells are a poor description. Most metals' empty p shells aren't projected on, so their neighbours' counts and shares take in part of that weight."]}, "run_times": {"this_property": ["Our DFT code, r²SCAN single point with density of states (8 atoms, 9×9×9 k-mesh, 16×16×16 k-mesh for the density of states): 14 s on 16 vCPUs (AMD EPYC)."]}}